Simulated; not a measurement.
{"formula": "ScB2C2", "space_group": "Pbam", "property": "relaxed structure and formation energy", "method": {"name": "r²SCAN", "program": "dft", "known_error": "On alloys and other crystals with few anions or none in our tests, it missed measured formation enthalpies by 0.05 eV per atom and volumes by 1.5% on average. Its competing phases and elements may have used any of our builds. Put on one zero, their energies agreed within 0.13 meV per atom in nine of ten, but about one magnetic run in fifty ended in another state."}, "notes": ["A learned potential took the relaxation's first steps, and DFT finished it. No distortion of lower symmetry was looked for, except any that an order of spins or orbitals brings, so the crystal may be unstable against one.", "The hull is built from a list of measured and predicted phases of these elements, in the same method. Most of those were relaxed by a learned potential and then loosely by DFT, which in a few left the potential's cell as it was.", "In our tests the cohesive energies of 22 transition metals missed by 0.4 eV per atom on average, and a compound carries its elements' errors in proportion.", "The states at the Fermi level are averaged over about 0.1 eV.", "A label such as B1 counts that element's sites, in the structure's order.", "The formation energy is relative to hcp Sc (ferromagnetic in r²SCAN, unlike the real metal; the moments lower that metal by about 40 meV per Sc atom), α-rhombohedral B and graphite."], "values": {"formation_energy_eV_per_atom": -0.538, "energy_above_hull_meV_per_atom": 4, "cohesive_energy_eV_per_atom": 6.87, "band_gap_eV": 0.0, "states_at_fermi_level_per_eV_per_atom": 0.18, "unenhanced_sommerfeld_coefficient_mJ_per_K2_per_mol_of_atoms": 0.43, "density_g_per_cm3": 3.26, "volume_Å3_per_atom": 9.23, "magnetic_order": "none", "dimensions_of_bonding": 3, "is_polar": false, "nearest_neighbours_Å": {"C–C": 1.45, "B–C": 1.54, "Sc–C": 2.42}, "neighbours": {"Sc": "6 C (2 at 2.42, 2 at 2.52 and 2 at 2.53 Å) and 8 B (2 at 2.52, 2 at 2.54 and 4 at 2.55 Å)", "B1": "3 C (1 at 1.55, 1 at 1.58 and 1 at 1.64 Å) and 4 Sc (2 at 2.52 and 2 at 2.55 Å)", "B2": "2 C at 1.54 and 1.61 Å, 1 B at 1.68 Å and 4 Sc (2 at 2.54 and 2 at 2.55 Å)", "C1": "1 C at 1.45 Å, 2 B at 1.54 and 1.55 Å and 2 Sc at 2.42 Å", "C2": "3 B (1 at 1.58, 1 at 1.61 and 1 at 1.64 Å) and 4 Sc (2 at 2.52 and 2 at 2.53 Å)"}, "shortest_distances_of_other_pairs_Å": {"Sc–Sc": 3.35}, "lowest_mixture_of_other_formulas": [{"formula": "ScB2", "space_group": "P6/mmm", "share_of_atoms": 0.6, "formation_energy_eV_per_atom": -0.903, "structure_is_from": "the Materials Project"}, {"formula": "C", "share_of_atoms": 0.4}], "energy_above_that_mixture_meV_per_atom": 4}, "measured": ["Measured: density 3.35 g/cm³ (from unit cell)."], "structure": {"cell": {"a": 5.266, "b": 10.171, "c": 3.446}, "sites": [["Sc", "4g", 0.1384, 0.1484, 0], ["B", "4h", 0.0131, 0.6888, 0.5], ["B", "4h", 0.1439, 0.9646, 0.5], ["C", "4h", 0.1074, 0.5447, 0.5], ["C", "4h", 0.2026, 0.8091, 0.5]], "relaxed_in": "r²SCAN", "before_relaxation": {"source": "a calculated one from the Materials Project", "space_group": "Pbam", "cell": {"a": 5.284, "b": 10.203, "c": 3.451}, "sites": [["Sc", "4g", 0.1372, 0.1486, 0], ["B", "4h", 0.0138, 0.689, 0.5], ["B", "4h", 0.144, 0.9645, 0.5], ["C", "4h", 0.1074, 0.5446, 0.5], ["C", "4h", 0.2037, 0.8092, 0.5]]}}, "notes_on_the_results": {"notes": ["Through its 6 C, Sc shares faces with 2 Sc, edges with 2 Sc and 4 B, and corners with 4 Sc (Sc–C–Sc 144°) and 8 B. Through its 3 C, B1 shares edges with 4 Sc, and corners with 2 Sc and 5 B (B–C–B 100 to 141°). Through its 2 C, B2 shares corners with 6 Sc and 3 B (B–C–B 100 to 141°).", "Learned potentials relaxed some other structures of this formula and put them higher, and DFT didn't calculate them. The nearest is in space group P4/mbm, and is estimated to lie about 95 meV per atom higher.", "The relaxed crystal is itself among the listed phases, one from the Materials Project, and the Materials Project or the COD lists a sample in its space group.", "No moments survive from a start with parallel spins.", "Its electrons could fill whole bands, but these overlap the next by at least 1.96 eV."]}, "run_times": {"relaxation_and_ground_state": ["r²SCAN single point, 2 runs (20 atoms): 10 s (180 k-points, light settings) and 12 s (60 k-points, spin-polarised) on 4 vCPUs (AMD EPYC).", "r²SCAN single point, 2 runs (20 atoms): 8 s (180 k-points, spin-polarised, light settings) and 9 s (480 k-points) on 16 vCPUs (AMD EPYC).", "r²SCAN relaxation, 2 runs (20 atoms): 11 s (216 k-points, 6 steps) and 21 s (480 k-points, 5 steps) on 16 vCPUs (AMD EPYC).", "r²SCAN single point with band energies (20 atoms, 240 k-points, bands at 224 k-points): 15 s on 16 vCPUs (AMD EPYC).", "Together these used 19 vCPU-minutes."]}}